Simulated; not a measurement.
{"formula": "Ce7Ni3", "space_group": "P6_3mc", "property": "relaxed structure and ground state", "method": {"name": "r²SCAN", "program": "dft", "in_general": "The crystal is relaxed with density functional theory in a plane-wave PAW code, using r²SCAN, a meta-GGA functional, with spin. DFT starts from a learned potential's guess (PET-MAD or PET-OMat) where that lies near the starting structure, and from the starting structure too where the guess goes far. A few collinear magnetic orders are tried wherever a moment survives, and the relaxation keeps the starting symmetry unless such an order lowers it. All this is at 0 K, for perfectly ordered crystals, without zero-point energy, spin–orbit coupling, a Hubbard U or long-range dispersion forces."}, "notes": ["r²SCAN leaves the 4f electron of trivalent Ce at the Fermi level, which can make an insulator a metal. A partly filled 4f shell has several states in r²SCAN, and a calculation can end in one that is up to 0.1 eV per atom above the lowest."], "values": {"volume_Å3_per_atom": 24.66, "density_g_per_cm3": 7.79, "formation_energy_eV_per_atom": -0.136, "cohesive_energy_eV_per_atom": 4.31, "band_gap_eV": 0.0, "magnetic_order": "antiferromagnetic", "net_spin_moment_μB_per_formula_unit": 0.0, "largest_atomic_spin_moment_μB": 0.9}, "structure": {"cell": {"a": 9.637, "c": 6.132}, "sites": [["Ce", "2b", "1/3", "2/3", 0], ["Ce", "6c", 0.1268, 0.8732, 0.2071], ["Ce", "6c", 0.4585, 0.5415, 0.4916], ["Ni", "6c", 0.1863, 0.8137, 0.7433]], "relaxed_in": "r²SCAN", "starting_structure": "a measured one from the Crystallography Open Database", "before_relaxation": {"space_group": "P6_3mc", "cell": {"a": 9.92, "c": 6.33}, "sites": [["Ce", "2b", "1/3", "2/3", 0], ["Ce", "6c", 0.125, 0.875, 0.2112], ["Ce", "6c", 0.4609, 0.5391, 0.5123], ["Ni", "6c", 0.1882, 0.8118, 0.7608]]}}, "measured": ["Measured at an unlisted temperature: a = 9.920 Å and c = 6.330 Å (Roof et al., Acta Crystallographica 14, 1084, 1961; COD 2310310). The relaxed volume is 8.6% smaller. In the measured cell, the relaxed fractional coordinates put every atom within 0.08 Å of its measured place."], "notes_on_the_results": {"notes": ["Relaxed Ce₇Ni₃: space group P6_3mc, 20 atoms in the primitive cell, 24.66 Å³ per atom, 7.79 g/cm³", "Neighbours: Ce1 has 3 Ni at 2.92 Å and 12 Ce (3 at 3.47, 6 at 3.67 and 3 at 3.75 Å). Ce2 has 4 Ni (2 at 2.76, 1 at 3.01 and 1 at 3.43 Å) and 11 Ce at 3.48 to 3.73 Å. Ce3 has 4 Ni (2 at 2.76 and 2 at 3.45 Å, the nearest two 100° apart) and 11 Ce at 3.36 to 3.75 Å. Ni has 9 Ce (6 at 2.76 to 3.01 and 3 at 3.43 to 3.45 Å).", "DFT ends in this structure both from the starting structure and from a learned potential's guess.", "Formation energy: −0.136 eV per atom, from fcc Ce (space group Fm-3m) and ferromagnetic fcc Ni (space group Fm-3m).", "Magnetism: undecided, since the lowest states are too close to rank with confidence. One has a net moment of 2.7 μB per formula unit, and the results here are for another, which is antiferromagnetic, with no net moment. Spins are opposed in all of the Ce3–Ce3 pairs at 3.36 Å and in all of the Ce1–Ce3 pairs at 3.47 Å. The moments within atomic spheres, whose radii are about 0.4 of each atom's shortest bond and so grow with it, are Ce1 ±0.90, Ce2 ±0.84, Ce3 ±0.74 μB.", "This is the lowest state found from 75 collinear starts. On the structure relaxed from parallel spins, rougher runs with fewer k-points give the states these energies in meV per Ce, by the share of pairs that are opposed: this order (all of Ce3–Ce3 at 3.34 Å, none of Ce2–Ce3 at 3.45 Å, none of Ce2–Ce2 at 3.69 Å and all at 3.73 Å), −12.9; all of Ce3–Ce3 at 3.34 Å, 1/6 of Ce2–Ce3 at 3.45 Å, 1/3 of Ce2–Ce2 at 3.69 Å and 2/3 at 3.73 Å, −10.9; all of Ce3–Ce3 at 3.34 Å, 1/3 of Ce2–Ce3 at 3.45 Å, 2/3 of Ce2–Ce2 at 3.69 Å and 1/3 at 3.73 Å, −10.9; parallel, 0. With each relaxed and with the full k-points, this state lies 13.8 meV per Ce below parallel spins. The list leaves out further states, from −10.2 up.", "Band gap (r²SCAN): none, so it is a metal. The density of states at the Fermi level, averaged over about 0.1 eV, is 1.92 per eV per atom."]}, "run_times": {"this_calculation": ["r²SCAN single point, with its SCF unconverged, 2 runs (20 atoms, 36 k-points, spin-polarised): 12 to 13 min each on 4 vCPUs (AMD EPYC).", "r²SCAN single point, with its SCF unconverged, 22 runs (20 atoms, 96 k-points, spin-polarised, light settings): 6.4 to 36 min each on 16 vCPUs, summing to 5.0 h.", "r²SCAN single point, 54 runs (spin-polarised): from 2.5 min to 63 min (both of those: 20 atoms, 96 k-points, light settings) on 16 vCPUs, summing to 17 h.", "r²SCAN single point (20 atoms, 96 k-points, light settings): 2.2 min on 4 vCPUs (AMD EPYC).", "r²SCAN single point, 24 runs (20 atoms, 96 k-points, spin-polarised, light settings): 11 to 82 min each on 32 vCPUs, summing to 11 h.", "r²SCAN relaxation, 4 runs (20 atoms, spin-polarised): from 23 min (45 k-points, 5 steps) to 67 min (96 k-points, 5 steps) on 16 vCPUs, summing to 2.3 h.", "r²SCAN relaxation, 3 runs (20 atoms, spin-polarised): from 44 min (96 k-points, 5 steps) to 2.0 h (175 k-points, 11 steps) on 32 vCPUs (AMD EPYC), summing to 4.4 h.", "r²SCAN relaxation, with its SCF unconverged, 5 runs (20 atoms, spin-polarised): from 5.7 min (45 k-points) to 14 min (96 k-points) on 16 vCPUs, summing to 49 min.", "r²SCAN single point, stopped by an error (20 atoms, 96 k-points, spin-polarised, light settings): 9.1 min on 16 vCPUs (AMD EPYC).", "r²SCAN single point with band energies (20 atoms, 200 k-points, bands at 99 k-points, spin-polarised): 33 min on 16 vCPUs (Intel Xeon).", "Together these used 904 vCPU-hours."]}}